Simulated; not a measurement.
{"material": "CuAu(101) on TiSi(001) (FeB structure)", "family": "metal films on silicides and a germanide", "design": {"metal": "CuAu(101)", "substrate": "TiSi(001)"}, "interface": "CuAu(101) on TiSi(001) (FeB structure)", "metal_structure": "L1₀", "model": "A clean film on a clean face, at 0 K. It is strained to a common cell with at least six of its atoms to a layer, and never to a smaller one or a multiple of that, even where the two lattices match, so it usually meets the face at many different sites. The work of adhesion is the work to part them, or twice the metal's surface energy if that is less. The contact angle follows from it by the Young–Dupré equation.", "method": "r²SCAN+rVV10 with PAW at 450 eV, in the DFT code. The learned potential PET-MAD searched for the face's reconstruction and the film's placing, and DFT relaxed the lowest that it found, with the ceramic's lower half held and the film's outer layers rigid. There is no dipole correction. Each material's crystal and surface energy, and an insulator's band edges, were calculated once beforehand, and aren't among this design's timed runs.", "check_against_measurements": {"summary": "No measurement of wetting was found for these crystals, so the values are unchecked. On insulating oxides and halides, the same method's changes were 0.73 J/m² off, against 0.84 for predicting none.", "properties": {}}, "warnings": ["The film is perfectly ordered, and none of its elements is let gather at a face. Its contact angle is only formal."], "caution": "Some of these results are doubtful; see the notes after them.", "work_of_adhesion_J_per_m2": 2.81, "work_to_part_J_per_m2": 2.83, "work_to_part_before_sides_relax_J_per_m2": 3.83, "work_to_part_by_PET_MAD_J_per_m2": 2.33, "given_back_as_sides_relax_J_per_m2": {"film": 0.83, "ceramic": 0.18}, "contact_angle_degrees": 0, "metal_surface_energy_J_per_m2": 1.41, "ceramic_surface_energy_mean_of_both_faces_J_per_m2": 2.23, "first_layer_above_highest_ceramic_atom_angstrom": 1.54, "first_layer_to_nearest_ceramic_atom": {"Au–Ti": {"least_angstrom": 2.65, "mean_angstrom": 2.83, "film_atoms": 7, "film_atoms_near_the_least": 5, "near_means_within_angstrom": 0.35}, "Au–Si": {"least_angstrom": 2.5, "mean_angstrom": 2.86, "film_atoms": 7, "film_atoms_near_the_least": 5, "near_means_within_angstrom": 0.35}, "Cu–Ti": {"least_angstrom": 2.56, "mean_angstrom": 2.76, "film_atoms": 7, "film_atoms_near_the_least": 7, "near_means_within_angstrom": 0.35}, "Cu–Si": {"least_angstrom": 2.24, "mean_angstrom": 2.36, "film_atoms": 7, "film_atoms_near_the_least": 7, "near_means_within_angstrom": 0.35}}, "in_the_top_angstrom_of_a_cell_of_the_bare_face": "2 Si and 1 Ti", "area_angstrom2": 94.2, "film_principal_strains": [0.0489, -0.0063], "angle_as_laid_between_film_shortest_in_plane_bond_and_face_shortest_repeat_degrees": 19.7, "k_mesh": [4, 2, 1], "crystals": ["TiSi is indexed in Pnma, with a = 6.490 Å, b = 3.627 Å, c = 4.982 Å, as DFT relaxed it. It started from the Materials Project's entry mp-7092, which PET-MAD relaxed first.", "CuAu is indexed in P4/mmm, with a = 2.845 Å, c = 3.533 Å, as DFT relaxed it. It started from the Crystallography Open Database's entry 9004223, which PET-MAD relaxed first."], "structure_relaxed_by_PET_MAD": {"cell_angstrom": [[-6.49, 3.627, 0.0], [-6.49, -10.882, 0.0], [0.0, 0.0, 28.187]], "elements": ["Ti", "Ti", "Ti", "Ti", "Si", "Si", "Si", "Si", "Si", "Si", "Si", "Si", "Ti", "Ti", "Ti", "Ti", "Ti", "Ti", "Ti", "Ti", "Si", "Si", "Si", "Si", "Si", "Si", "Si", "Si", "Ti", "Ti", "Ti", "Ti", "Ti", "Ti", "Ti", "Ti", "Si", "Si", "Si", "Si", "Si", "Si", "Si", "Si", "Ti", "Ti", "Ti", "Ti", "Ti", "Ti", "Ti", "Ti", "Si", "Si", "Si", "Si", "Si", "Si", "Si", "Si", "Ti", "Ti", "Ti", "Ti", "Cu", "Cu", "Cu", "Cu", "Cu", "Cu", "Cu", "Au", "Au", "Au", "Au", "Au", "Au", "Au", "Cu", "Cu", "Cu", "Cu", "Cu", "Cu", "Cu", "Au", "Au", "Au", "Au", "Au", "Au", "Au", "Cu", "Cu", "Cu", "Cu", "Cu", "Cu", "Cu", "Au", "Au", "Au", "Au", "Au", "Au", "Au", "Cu", "Cu", "Cu", "Cu", "Cu", "Cu", "Cu", "Au", "Au", "Au", "Au", "Au", "Au", "Au"], "positions_angstrom": [[-11.623, -6.347, 5.613], [-5.133, -6.347, 5.613], [-5.133, 0.908, 5.613], [-5.133, -2.719, 5.613], [-9.939, -4.533, 5.5], [-3.449, -4.533, 5.5], [-9.939, -8.161, 5.5], [-3.449, -0.906, 5.5], [-6.763, -4.533, 6.439], [-6.763, -0.906, 6.439], [-6.763, -8.161, 6.439], [-6.763, 2.721, 6.439], [-8.629, -6.347, 6.701], [-8.629, -2.72, 6.701], [-2.139, 0.908, 6.701], [-2.139, -2.72, 6.701], [-10.895, -4.534, 7.97], [-4.405, -4.534, 7.97], [-10.895, -8.161, 7.97], [-4.405, -0.906, 7.97], [-6.224, -9.975, 8.013], [-6.224, -6.348, 8.013], [-6.224, 0.907, 8.013], [-6.224, -2.72, 8.013], [-9.45, -6.348, 9.078], [-9.45, -2.72, 9.078], [-2.959, 0.907, 9.078], [-2.959, -2.72, 9.078], [-7.632, -4.534, 9.159], [-7.632, -0.907, 9.159], [-7.632, -8.162, 9.159], [-1.141, -0.907, 9.159], [-11.814, -6.356, 10.454], [-5.344, -6.349, 10.442], [-5.333, 0.904, 10.431], [-5.334, -2.717, 10.446], [-10.017, -4.534, 10.553], [-3.524, -4.533, 10.523], [-10.001, -8.167, 10.537], [-3.518, -0.906, 10.531], [-6.781, -4.508, 11.558], [-6.776, -0.922, 11.554], [-6.764, -8.193, 11.573], [-6.763, 2.732, 11.557], [-8.604, -6.355, 11.731], [-8.615, -2.713, 11.722], [-2.099, 0.892, 11.732], [-2.111, -2.717, 11.714], [-10.848, -4.541, 13.024], [-4.385, -4.524, 12.925], [-10.816, -8.189, 12.965], [-4.367, -0.888, 12.951], [-6.149, -10.007, 13.056], [-6.218, -6.351, 12.929], [-6.187, 0.908, 12.924], [-6.186, -2.703, 13.055], [-9.505, -6.42, 14.293], [-9.511, -2.656, 14.193], [-2.985, 0.88, 14.206], [-3.111, -2.683, 14.186], [-7.694, -4.537, 14.024], [-7.716, -0.832, 14.019], [-7.652, -8.19, 14.072], [-1.192, -0.981, 14.04], [-16.412, -8.191, 15.801], [-12.033, -12.98, 15.263], [-14.585, -13.184, 16.07], [-20.822, -13.746, 16.081], [-18.312, -13.485, 15.008], [-16.326, -19.094, 15.91], [-11.922, -7.114, 15.211], [-11.788, -9.968, 15.268], [-14.337, -10.084, 16.182], [-16.727, -11.596, 15.975], [-16.189, -15.392, 15.999], [-19.464, -11.543, 16.373], [-18.886, -15.671, 16.208], [-20.954, -17.406, 16.206], [-16.422, -6.248, 18.098], [-12.553, -10.36, 18.13], [-15.418, -10.934, 18.333], [-14.636, -15.588, 18.274], [-17.994, -11.321, 18.386], [-17.267, -16.084, 18.318], [-19.985, -16.528, 18.409], [-17.225, -8.81, 18.169], [-13.451, -12.993, 18.293], [-16.314, -13.519, 18.199], [-21.914, -14.649, 18.264], [-19.119, -13.886, 18.265], [-18.18, -18.669, 17.955], [-14.439, -8.345, 18.318], [-15.73, -9.14, 20.47], [-18.512, -9.658, 20.47], [-14.803, -13.804, 20.47], [-20.366, -14.84, 20.47], [-17.585, -14.322, 20.47], [-16.657, -18.986, 20.47], [-12.949, -8.622, 20.47], [-11.094, -10.695, 20.47], [-13.876, -11.213, 20.47], [-16.657, -11.731, 20.47], [-15.73, -16.395, 20.47], [-19.439, -12.249, 20.47], [-18.512, -16.913, 20.47], [-14.803, -6.549, 20.47], [-16.095, -7.305, 22.686], [-12.386, -11.451, 22.686], [-15.168, -11.969, 22.686], [-20.731, -13.005, 22.686], [-17.949, -12.487, 22.686], [-17.022, -17.151, 22.686], [-19.804, -17.669, 22.686], [-17.022, -9.896, 22.686], [-13.313, -14.042, 22.686], [-16.095, -14.56, 22.686], [-21.658, -15.596, 22.686], [-18.877, -15.078, 22.686], [-11.459, -8.86, 22.686], [-14.241, -9.378, 22.686]]}, "structure_relaxed_by_DFT": {"cell_angstrom": [[-6.49, 3.627, 0.0], [-6.49, -10.882, 0.0], [0.0, 0.0, 28.187]], "elements": ["Ti", "Ti", "Ti", "Ti", "Si", "Si", "Si", "Si", "Si", "Si", "Si", "Si", "Ti", "Ti", "Ti", "Ti", "Ti", "Ti", "Ti", "Ti", "Si", "Si", "Si", "Si", "Si", "Si", "Si", "Si", "Ti", "Ti", "Ti", "Ti", "Ti", "Ti", "Ti", "Ti", "Si", "Si", "Si", "Si", "Si", "Si", "Si", "Si", "Ti", "Ti", "Ti", "Ti", "Ti", "Ti", "Ti", "Ti", "Si", "Si", "Si", "Si", "Si", "Si", "Si", "Si", "Ti", "Ti", "Ti", "Ti", "Cu", "Cu", "Cu", "Cu", "Cu", "Cu", "Cu", "Au", "Au", "Au", "Au", "Au", "Au", "Au", "Cu", "Cu", "Cu", "Cu", "Cu", "Cu", "Cu", "Au", "Au", "Au", "Au", "Au", "Au", "Au", "Cu", "Cu", "Cu", "Cu", "Cu", "Cu", "Cu", "Au", "Au", "Au", "Au", "Au", "Au", "Au", "Cu", "Cu", "Cu", "Cu", "Cu", "Cu", "Cu", "Au", "Au", "Au", "Au", "Au", "Au", "Au"], "positions_angstrom": [[-11.623, -6.347, 5.613], [-5.133, -6.347, 5.613], [-5.133, 0.908, 5.613], [-5.133, -2.719, 5.613], [-9.939, -4.533, 5.5], [-3.449, -4.533, 5.5], [-9.939, -8.161, 5.5], [-3.449, -0.906, 5.5], [-6.763, -4.533, 6.439], [-6.763, -0.906, 6.439], [-6.763, -8.161, 6.439], [-6.763, 2.721, 6.439], [-8.629, -6.347, 6.701], [-8.629, -2.72, 6.701], [-2.139, 0.908, 6.701], [-2.139, -2.72, 6.701], [-10.895, -4.534, 7.97], [-4.405, -4.534, 7.97], [-10.895, -8.161, 7.97], [-4.405, -0.906, 7.97], [-6.224, -9.975, 8.013], [-6.224, -6.348, 8.013], [-6.224, 0.907, 8.013], [-6.224, -2.72, 8.013], [-9.45, -6.348, 9.078], [-9.45, -2.72, 9.078], [-2.959, 0.907, 9.078], [-2.959, -2.72, 9.078], [-7.632, -4.534, 9.159], [-7.632, -0.907, 9.159], [-7.632, -8.162, 9.159], [-1.141, -0.907, 9.159], [-11.823, -6.363, 10.46], [-5.346, -6.347, 10.447], [-5.34, 0.906, 10.443], [-5.344, -2.708, 10.454], [-10.017, -4.536, 10.565], [-3.526, -4.529, 10.539], [-9.997, -8.169, 10.542], [-3.518, -0.905, 10.542], [-6.783, -4.515, 11.55], [-6.783, -0.904, 11.552], [-6.762, -8.184, 11.565], [-6.766, 2.715, 11.562], [-8.606, -6.358, 11.715], [-8.616, -2.705, 11.708], [-2.097, 0.891, 11.712], [-2.121, -2.712, 11.709], [-10.857, -4.544, 13.005], [-4.399, -4.509, 12.933], [-10.824, -8.191, 12.942], [-4.379, -0.886, 12.942], [-6.182, -10.006, 13.026], [-6.237, -6.343, 12.934], [-6.212, 0.903, 12.972], [-6.224, -2.698, 13.024], [-9.492, -6.413, 14.261], [-9.525, -2.666, 14.179], [-2.988, 0.891, 14.192], [-3.093, -2.679, 14.187], [-7.686, -4.526, 14.041], [-7.715, -0.86, 14.042], [-7.648, -8.185, 14.067], [-1.18, -0.956, 14.081], [-16.452, -8.178, 15.74], [-11.991, -13.123, 15.193], [-14.62, -13.261, 16.057], [-20.849, -13.726, 16.082], [-18.33, -13.478, 14.987], [-16.323, -19.052, 15.866], [-11.876, -6.981, 15.147], [-11.779, -9.891, 15.31], [-14.338, -10.093, 16.164], [-16.731, -11.594, 15.964], [-16.246, -15.416, 15.962], [-19.454, -11.571, 16.387], [-18.928, -15.626, 16.206], [-20.984, -17.385, 16.21], [-16.448, -6.19, 18.078], [-12.544, -10.323, 18.097], [-15.428, -10.901, 18.297], [-14.691, -15.551, 18.226], [-17.983, -11.227, 18.356], [-17.29, -16.046, 18.283], [-20.009, -16.474, 18.386], [-17.225, -8.743, 18.112], [-13.446, -12.958, 18.23], [-16.33, -13.485, 18.148], [-21.951, -14.634, 18.231], [-19.139, -13.843, 18.226], [-18.219, -18.616, 17.792], [-14.442, -8.335, 18.273], [-15.733, -9.154, 20.39], [-18.515, -9.672, 20.39], [-14.806, -13.818, 20.39], [-20.369, -14.854, 20.39], [-17.588, -14.336, 20.39], [-16.66, -19.0, 20.39], [-12.952, -8.636, 20.39], [-11.097, -10.709, 20.39], [-13.879, -11.227, 20.39], [-16.66, -11.745, 20.39], [-15.733, -16.409, 20.39], [-19.442, -12.264, 20.39], [-18.515, -16.927, 20.39], [-14.806, -6.563, 20.39], [-16.098, -7.319, 22.606], [-12.389, -11.465, 22.606], [-15.171, -11.983, 22.606], [-20.734, -13.02, 22.606], [-17.952, -12.501, 22.606], [-17.025, -17.165, 22.606], [-19.807, -17.683, 22.606], [-17.025, -9.91, 22.606], [-13.316, -14.056, 22.606], [-16.098, -14.574, 22.606], [-21.661, -15.61, 22.606], [-18.88, -15.092, 22.606], [-11.462, -8.874, 22.606], [-14.244, -9.392, 22.606]]}, "work_of_adhesion_is_capped": "The calculated work to part is larger than the metal's own work of cohesion, so the work of adhesion is the latter. The work to part is the interface's, and a margin of under about 0.1 J/m² doesn't settle which would break first.", "notes_on_the_results": {"warnings": ["The first layer's atoms have moved sideways against one another by 0.7 Å in rms, so that layer has turned or rearranged under the rest of the film, and the results are for that structure. In PET-MAD this placing takes 2.33 J/m² to part, against a median of 2.33 for all 16."]}, "run_times": ["search of a film's placings with PET-MAD (120 atoms): 110 s on 16 vCPUs (AMD EPYC).", "r²SCAN+rVV10 relaxation of a slab, 6 runs (56 to 120 atoms): 58 to 1,720 s each on 16 vCPUs (AMD EPYC, Intel Xeon)."]}